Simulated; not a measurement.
{"series": "Interstitials in monolayer MoS₂ under 2% biaxial tension", "what_changes": "what is put in", "about": "These values are gathered from the members' own records, and the series may have further members that aren't given here. A pair of members is compared in the methods that have both. The methods disagree on it if two put it in opposite orders, each by more than any stated margin, and it's otherwise too close to tell if one is within that margin. Signs are counted likewise. A percentage is null where the mean size is within the margin. Agreement between methods doesn't show that they're right.", "quantities": [{"quantity": "the neutral defect's formation energy, with every element from its own phase, in eV", "methods_and_checks": ["Plane-wave DFT, of single defects or pairs in free-standing monolayers, in cells of 72 to 252 sites at Γ, with no spin–orbit coupling. Each charge's lowest shape and spin was searched for, and charged cells are corrected to a lone defect. HSE06, r²SCAN+rVV10 and rev-vdW-DF2 are relaxed on their own lattices. The screened hybrid, whose exact exchange follows the sheet's screening, is a single point on HSE06's structure. X_Y is X on a site of Y, v a vacancy, ad an adatom and i an interstitial. The levels missed their lab check, by about 15% of the gap against 12 that were measured on substrates, and ordered those no better than chance. HSE06's type of doping was right in 24 of 26 cases. No formation energy was checked against a measurement."], "members": [{"member": "H_i", "note": "The defect overlaps its images, so this value depends on the cell's size. In r²SCAN+rVV10 it moves by +0.15 eV from Γ to the zone's boundary. In r²SCAN+rVV10 and rev-vdW-DF2 a carrier spreads over the cell, unlike in HSE06. At the charge 0 the same atoms were 0.2 eV lower as another defect, in HSE06, which isn't counted.", "HSE06": 1.66, "r²SCAN+rVV10": 1.53, "rev-vdW-DF2": 1.54}, {"member": "C_i", "note": "At the charge 0 the same atoms were 1.1 eV lower as another defect, in HSE06, which isn't counted.", "HSE06": 4.57, "r²SCAN+rVV10": 4.5, "rev-vdW-DF2": 4.27}, {"member": "S_i", "note": "At the charge 0 the same atoms were 4.4 eV lower as another defect, in HSE06, which isn't counted.", "HSE06": 5.54, "r²SCAN+rVV10": 5.32, "rev-vdW-DF2": 5.05}, {"member": "Ti_i", "note": "At the charge 0 the same atoms were 1.1 eV lower as another defect, in HSE06, which isn't counted.", "HSE06": 2.75, "r²SCAN+rVV10": 2.73, "rev-vdW-DF2": 3.0}, {"member": "Ni_i", "note": "Its reservoir is a metal that HSE06 suits poorly. At the charge 0, r²SCAN+rVV10 has another shape or spin than HSE06, and rev-vdW-DF2 starts from that. At the charge 0 the same atoms were 3.1 eV lower as another defect, in HSE06, which isn't counted.", "HSE06": 4.52, "r²SCAN+rVV10": 4.59, "rev-vdW-DF2": 4.64}, {"member": "Mo_i", "HSE06": 3.63, "r²SCAN+rVV10": 3.53, "rev-vdW-DF2": 3.58}], "agreement": {"margin": 0.1, "all methods": {"on_each_member's_sign": {"agree": 6, "disagree": 0}, "on_each_pair's_order": {"agree": 14, "disagree": 0, "too_close_to_tell": 1}}, "r²SCAN+rVV10 against HSE06": {"on_each_member's_sign": {"agree": 6, "disagree": 0}, "on_each_pair's_order": {"agree": 14, "disagree": 0, "too_close_to_tell": 1}, "mean_difference": -0.0783, "mean_absolute_difference_as_percent_of_the_mean_size": 2.7, "mean_absolute_difference_in_changes_between_members_as_percent_of_their_mean_size": 7.0}, "rev-vdW-DF2 against HSE06": {"on_each_member's_sign": {"agree": 6, "disagree": 0}, "on_each_pair's_order": {"agree": 14, "disagree": 0, "too_close_to_tell": 1}, "mean_difference": -0.0983, "mean_absolute_difference_as_percent_of_the_mean_size": 5.9, "mean_absolute_difference_in_changes_between_members_as_percent_of_their_mean_size": 19.5}}}, {"quantity": "the (+1/0) level, in eV above the middle of each method's own gap"}, {"quantity": "the (0/-1) level, in eV above the middle of each method's own gap"}]}